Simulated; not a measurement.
{"formula": "KTaO3", "space_group": "Pm-3m", "property": "the electronic and static permittivities, Born charges and optical vibrations at Γ", "method": {"name": "the dielectric response, starting from the crystal as relaxed in r²SCAN+rVV10", "program": "our DFT code", "run_in": "r²SCAN+rVV10", "as_run": ["Our DFT code calculated the response to a field by perturbation theory in r²SCAN, and the vibrations at Γ from displacements in r²SCAN+rVV10, for the relaxed crystal."], "by_quantity": ["birefringence: r²SCAN, of the electrons alone, at long wavelengths; in size", "electronic permittivity: r²SCAN", "refractive index: r²SCAN, of the electrons alone, at long wavelengths"], "in_general": "Perturbation theory gives the electronic permittivity and, except in most magnets, the Born charges. Where it can't take the ground state's functional, another stands in. Harmonic vibrations give the ions' part. Against measurements, r²SCAN's electronic permittivity was typically 5% off (HSE06's 2%), at worst 31% high or 66% low, and the top frequency 3%. Across 120 crystals, r²SCAN's static permittivity was typically 4% off below 20, and 21% above. Our DFT code gives the electrons' response and force constants. A repeat uses VASP. Our own scripts take slopes where runs give only forces or Berry phases, impose symmetry and sum rules, find the modes, and apply Gonze and Lee's formulas."}, "notes": ["Our DFT code calculated the response to a field by perturbation theory in r²SCAN, and the vibrations at Γ from displacements in r²SCAN+rVV10, for the relaxed crystal."], "caution": "Some of these results are doubtful; see the notes after them.", "values": {"electronic_permittivity": "4.9 (in r²SCAN)", "static_permittivity": null, "refractive_index": "2.214 (in r²SCAN)", "birefringence": "0 (in r²SCAN)", "lowest_optical_vibration_at_Γ_in_cm⁻¹": 52, "highest_vibration_at_Γ_without_the_longitudinal_shift_in_cm⁻¹": 541, "highest_vibration_at_Γ_with_the_longitudinal_shift_in_cm⁻¹": 810}, "structure": {"cell": {"a": 3.981}, "sites": [["K", "1a", 0, 0, 0], ["Ta", "1b", 0.5, 0.5, 0.5], ["O", "3c", 0, 0.5, 0.5]], "relaxed_in": "r²SCAN+rVV10", "starting_structure": "a measured one from the Crystallography Open Database"}, "notes_on_the_results": {"notes": ["Electronic permittivity ε∞, with the ions held: 4.90. Well below the gap and above the vibrations, the mean gives a refractive index of 2.214.", "Born charges in e, as means over directions: K +1.13, Ta +8.54, O −3.23 (principal values −6.37, −1.65 and −1.65).", "The static permittivity is too unsure to count as a result. It rests on a polar vibration so soft, at 52 cm⁻¹, that a small error in the forces would change it by more than a fifth. As calculated, the static permittivity would be 604. The polar vibrations' mean frequency, weighted by what each adds and taken over inverse squares, is only roughly 53 cm⁻¹.", "Optical vibrations at Γ, without the longitudinal shift, in cm⁻¹: 52* (×3), 195* (×3), 269 (×3), 541* (×3). Those marked * are infrared-active. The lowest one's kinetic energy is 69% O and 27% Ta, and the highest one's 100% O. With the field that a long polar wave brings, the highest frequency in any direction is 810 cm⁻¹, and that vibration's kinetic energy is 92% O."], "on_the_method": {"caveats": ["The static permittivity is too unsure to count as a result. It rests on a polar vibration so soft, at 52 cm⁻¹, that a small error in the forces would change it by more than a fifth."]}}, "run_times": {"this_calculation": ["Our DFT code, r²SCAN+rVV10 finite-difference Γ-point phonons with their ground state (5 atoms, 128 k-points): 55 s on 4 vCPUs (Intel Xeon).", "Our DFT code, r²SCAN DFPT permittivity and Born charges with their ground state (5 atoms, 128 k-points, 128-point k-mesh for the field's response in a reduced basis): 20 s on 4 vCPUs (Intel Xeon).", "Together these used 5.0 vCPU-minutes."]}}